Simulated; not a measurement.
{"formula": "Yb2S3", "space_group": "Pnma", "property": "band gap", "method": {"name": "HSE06, without phonons or spin–orbit coupling", "program": "dft", "known_error": "We have no test on such magnets, and in our tests on 44 magnetic insulators of 3d metals HSE06 missed the measured gap by 0.7 eV on average."}, "notes": ["Whether the gap is direct is judged in the zone of the magnetic cell, which is twice as large as the crystal's primitive cell and folds its bands.", "HSE06 with spin–orbit coupling isn't set up here for magnets.", "Spin–orbit coupling, which is left out, splits a partly filled f shell, and may change this gap markedly.", "The remaining notes are on the crystal's structure and ground state.", "r²SCAN binds trivalent Yb too weakly, by about 0.6 eV for each Yb atom beyond its usual error, and divalent YbCl₂ by 0.4, in our tests against measurement. It also puts Yb's filled 4f levels too high, which narrows the gap of a compound of divalent Yb or closes it.", "r²SCAN can give a metal moments that are too large, or that the real one lacks, and can choose the wrong order."], "caution": "The crystal's structure or ground state is in some doubt; see the notes after the results.", "values": {"band_gap_eV": 1.21, "gap_type": "direct", "least_direct_gap_eV": 1.21, "band_gap_with_spin_orbit_eV": null, "sizes_of_the_largest_moments_within_atomic_spheres_μB": {"Yb": 0.97}}, "measured": ["Measured on Yb2S3 (cubic): band gap 2.38 eV."], "structure": {"cell": {"a": 10.541, "b": 3.834, "c": 10.369}, "sites": [["Yb", "4c", -0.0065, 0.25, 0.1875], ["Yb", "4c", 0.3128, 0.25, -0.0044], ["S", "4c", 0.0478, 0.25, 0.6298], ["S", "4c", 0.2306, 0.25, 0.3062], ["S", "4c", 0.3783, 0.25, 0.557]], "relaxed_in": "r²SCAN", "starting_structure": "a calculated one from the Materials Project"}, "ground_state": {"method": "r²SCAN", "program": "dft", "energy_above_hull_meV_per_atom": 77, "band_gap_eV": 0.0, "band_gap_with_spin_orbit_eV": 0.0, "magnetic_order": "antiferromagnetic", "kind_of_order_is_decided_in_this_method": false}, "notes_on_the_results": {"notes": ["The structure was relaxed as a metal's, since r²SCAN leaves it no gap.", "The remaining notes are on the crystal's structure and ground state.", "The crystal's relaxation moved far from the starting structure.", "The magnetic order is undecided, since the lowest states are too close to rank with confidence.", "With an open 4f shell on Yb, the crystal may really have a gap: in our tests r²SCAN left none in NaYbS₂, to which HSE06 gave 2.2 eV."]}, "run_times": {"this_property": ["HSE06 single point with band energies, 2 runs (40 atoms, 8 k-points, spin-polarised): 44 min (bands at 9 k-points) and 44 min (bands at 5 k-points) on 32 vCPUs (AMD EPYC)."]}}